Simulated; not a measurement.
{"film": "amorphous In–Zn oxide (In:Zn = 5:1)", "defect": "two H in an oxygen vacancy", "method": "Plane-wave PAW DFT in VASP 6.6.1, with the potentials In_d, Ga_d_GW, Zn, O and H, at 450 eV, in a periodic amorphous cell of about 72 metal atoms, made self-consistent at the one k-point (¼, ¼, ¼). Each run begins with a rough one in PBEsol, which in a charged cell gives a BRMIX warning, as it starts from neutral atoms. Every run is a single point at a structure that r²SCAN relaxed in our DFT code, in a cell that a learned potential had quenched. A defect's structure is a minimum from a search about one site. It needn't be the lowest there, nor its charge the stable one. The cell has one defect for about 100 O, and a uniform background cancels any charge. Its O are matched to the perfect film's by the least movement, which also names any vacant site, and a distance from the defect is from the nearest of that site and its H. r²SCAN and LAK are meta-GGAs, and HSE06 is a screened hybrid. A quadrupole coupling, as NMR sees it, is C_Q = eQV_zz/h, where V_zz is the largest principal value in size of the electric field gradient at the nucleus, with the atoms at rest and no spin. η is that tensor's asymmetry, from 0 to 1, and near 1 the sign of C_Q means little. Q is 2.85783 for ²H, −25.58 for ¹⁷O, 772 for ¹¹⁵In, 107 for ⁷¹Ga and 122 for ⁶⁷Zn, in mb (Pyykkö, Mol. Phys. 116, 1328, 2018), the last good to 8%. The cores are frozen, so their polarisation is left out. The atoms described are any H, any hydroxyl's O, the nearest metal to any H on metal and, where electrons are trapped, the nearby metal or pair of metals whose spheres gain most s electrons in r²SCAN. Beside an H, those must also match the metals that hold the electrons in our DFT code. If that leaves no O or no metal, the most changed one is added, which is that within 4 Å whose 1s level the defect moves most, up or down. In, Ga and Zn count as bonded to O within 2.65, 2.35 and 2.5 Å, and to H within 2.45, 2.2 and 2.25, and H to O within 1.3.", "film's_making": "The film is modelled by 7 cubic, periodic and stoichiometric cells of 174 atoms, with no surface and no hydrogen of their own. A learned potential cooled each from a melt, at 30 K/ps from 1,900 to 700 K, at no pressure. Most compositions were cooled more slowly, but those like this one then tend to crystallise. 1 more of this film's cells was dropped for beginning to crystallise. r²SCAN relaxed the cells to zero pressure, though a cube keeps a shear stress of about 1 GPa, and aged them: it put a vacancy (neutral, and +2) or a proton at each O, or a hydride beside each metal atom, relaxed, undid that and relaxed again, and kept any form that was over 0.04 eV lower with no O–O or metal–metal bond. A wider search can still find lower ones. A sputtered or ALD film isn't made so, and its structure may differ.", "known_errors": "Against PySCF's r²SCAN with all electrons in 11 small molecules, the gradients at In, Ga and Zn were on average 10 to 12% too small with the usual potentials, and 2 to 4% with semicore ones, which free the next s and p shells. With either they were about 4% too small at O, and 3% too large at H. In four cells of amorphous InGaZnO₄, semicore potentials raised In's by 10%, Ga's by 9% and Zn's by 4%. No value here is corrected for that. In five defects' cells with the usual potentials, a cutoff of 600 eV or four k-points moved an element's in r²SCAN by under 1% on average. No larger cell was tried, and no second code has repeated a film.", "lab_check": "Against seven measured couplings of Zn, Ga and O in crystalline oxides and hydroxides, r²SCAN's median miss was 20%, which misses our bar of 15%, LAK's 20% and HSE06's 18%. r²SCAN's were 20 to 26% too small at three Ga, 43% at the one Zn, and up to 17% too large at three O. With semicore potentials, which we tried afterwards, its median miss was 18%. We found none at In or H, or in a film.", "series": "Quadrupole couplings: pairs of H in oxygen vacancies in amorphous In–Zn oxide (In:Zn = 5:1)", "cell": {"name": "cell 5, site 113", "atoms_with_no_defect": "In60 Zn12 O102", "side_Å": 13.24, "film's_density_g/cm³": 6.63}, "charge": "0", "hydrogen_is": "two H on metals", "metals_about_the_vacant_site_in_the_perfect_film": "In3", "atoms_within_4_Å_of_the_defect_or_described_below,_by_their_numbers_in_this_cell,_xyz_in_Å": "the vacant site: 0.14 0.12 -0.32; H 173: 0.00 0.00 0.00; H 174: 2.42 0.90 -1.28; In 13: 1.84 0.90 -3.01; In 50: 0.11 0.82 1.66; In 37: -0.09 -1.64 -1.34; Zn 62: 3.53 -0.66 -0.26; In 1: -1.66 1.18 -0.96; O 116: -0.67 2.44 0.42; O 76: -0.71 -2.43 0.48; O 124: 3.98 0.26 -3.31; O 85: 0.07 1.99 -2.28; O 103: 4.80 0.86 0.18; O 168: 2.05 -1.85 -1.01; O 105: 2.43 3.46 0.03; O 156: -2.12 -0.83 -1.86; O 109: -2.94 0.07 0.43; Zn 68: -2.12 -1.57 1.43; O 74: 0.36 -0.58 -3.24; In 31: 0.61 3.58 -1.07; In 36: 3.75 2.43 1.33; In 42: 5.69 0.71 -1.84; O 99: 1.90 1.70 2.20; O 130: 0.74 -0.49 3.30; O 145: -1.65 1.14 2.83; O 169: 5.12 -1.39 -1.38; O 120: 3.18 -1.20 1.62; O 143: 5.54 2.86 -1.68; Zn 65: 2.25 -2.88 0.64; O 82: 1.99 1.88 -4.92; In 2: 3.95 4.41 -1.09; In 8: 4.36 -1.83 -3.29; O 106: 2.11 4.68 -2.43", "about_this_form": ["The perfect film here is a lower form of the cell, to which the search for this defect led."], "nuclei": [{"nucleus": "²H of atom 173", "is": "an H on metal", "neighbours_(and_how_many_O_each_metal_has)": "In at 1.85 Å (4 O), In at 2.12 Å (5 O), In at 2.25 Å (5 O); nearest O at 2.56 and 2.58 Å", "C_Q_MHz": {"r²SCAN": 0.052, "LAK": 0.054, "HSE06": 0.054}, "η": {"r²SCAN": 0.38, "LAK": 0.38, "HSE06": 0.39}}, {"nucleus": "²H of atom 174", "is": "an H on metal", "neighbours_(and_how_many_O_each_metal_has)": "In at 1.83 Å (4 O), Zn at 2.16 Å (4 O); nearest O at 2.63 and 2.78 Å", "C_Q_MHz": {"r²SCAN": 0.045, "LAK": 0.047, "HSE06": 0.046}, "η": {"r²SCAN": 0.17, "LAK": 0.18, "HSE06": 0.18}}, {"nucleus": "¹⁷O of atom 156", "is": "the most changed O within 4 Å", "neighbours_(and_how_many_O_each_metal_has)": "In at 2.13 Å (6 O), In at 2.24 Å (5 O), In at 2.25 Å (5 O), In at 2.31 Å (5 O)", "from_the_defect_Å": 2.89, "in_the_perfect_film": "In at 2.10 Å (6 O), In at 2.15 Å (6 O), In at 2.25 Å (5 O), In at 2.30 Å (6 O)", "moved_from_there_Å": 0.16, "in_the_perfect_film_in_r²SCAN": {"C_Q_MHz": -2.58, "η": 0.98}, "C_Q_MHz": {"r²SCAN": -2.59, "LAK": -2.52, "HSE06": -2.71}, "η": {"r²SCAN": 0.51, "LAK": 0.46, "HSE06": 0.54}}, {"nucleus": "¹¹⁵In of atom 50", "is": "the nearest metal to an H on metal", "neighbours": "O at 2.07, 2.13, 2.18 and 2.19 Å; H at 1.85 Å; nearest metal In at 3.15 Å", "from_the_defect_Å": 1.85, "in_the_perfect_film": "O at 2.04, 2.08, 2.15, 2.20 and 2.22 Å; nearest metal In at 3.10 Å", "moved_from_there_Å": 0.07, "in_the_perfect_film_in_r²SCAN": {"C_Q_MHz": -174, "η": 0.9}, "C_Q_MHz": {"r²SCAN": 138, "LAK": 136, "HSE06": 146}, "η": {"r²SCAN": 0.78, "LAK": 0.78, "HSE06": 0.77}}, {"nucleus": "¹¹⁵In of atom 13", "is": "the nearest metal to an H on metal", "neighbours": "O at 2.10, 2.15, 2.21 and 2.25 Å; H at 1.83 Å; nearest metal In at 3.53 Å", "from_the_defect_Å": 1.83, "in_the_perfect_film": "O at 2.04, 2.04, 2.07 and 2.09 Å; nearest metal In at 3.40 Å", "moved_from_there_Å": 0.51, "in_the_perfect_film_in_r²SCAN": {"C_Q_MHz": 262, "η": 0.57}, "C_Q_MHz": {"r²SCAN": 250, "LAK": 248, "HSE06": 264}, "η": {"r²SCAN": 0.89, "LAK": 0.91, "HSE06": 0.9}}], "other_atoms_within_4_Å": {"columns": "the atom (and its neighbours), its distance from the defect in Å, C_Q in MHz in the perfect film in r²SCAN, the same here in r²SCAN, LAK and HSE06, and η here in r²SCAN", "rows": ["In 37 (5 O and 1 H, was 6 O) 2.05 -214 -168 -167 -180 0.49", "Zn 62 (4 O and 1 H, was 4 O) 2.16 -28.3 24.7 25.2 25.0 0.37", "In 1 (5 O and 1 H, was 5 O) 2.18 -238 291 287 308 0.69", "O 116 (In3Zn) 2.56 1.84 -2.04 -1.91 -2.12 0.15", "O 76 (In2Zn) 2.58 4.30 4.63 4.28 4.90 0.38", "O 124 (In4, was In3) 2.63 4.34 2.38 2.28 2.46 0.16", "O 85 (In4, was In3) 2.71 3.76 -1.43 -1.42 -1.47 0.73", "O 103 (In3Zn) 2.79 -2.45 2.85 2.72 3.02 0.21", "O 168 (InZn3, was In2Zn2) 2.79 -2.63 -2.08 -1.91 -2.18 0.55", "O 105 (In4) 2.88 -3.30 -3.25 -3.09 -3.37 0.57", "O 109 (In3Zn) 2.98 -3.06 -2.06 -2.09 -1.99 0.76", "Zn 68 (4 O) 3.00 14.5 -12.8 -13.0 -13.1 0.76", "O 74 (In4) 3.01 -2.16 1.85 1.78 1.92 0.76", "In 31 (6 O) 3.25 -298 -281 -279 -296 0.48", "In 36 (6 O) 3.31 156 167 165 174 0.48", "In 42 (6 O, was 5 O) 3.32 194 -110 -108 -118 0.57", "O 99 (In4) 3.37 2.89 3.12 3.02 3.18 0.61", "O 130 (In3Zn) 3.41 1.99 2.12 1.99 2.29 0.42", "O 145 (In3) 3.46 3.69 3.55 3.27 3.83 0.48", "O 169 (In3Zn) 3.54 2.05 -1.91 -1.82 -2.08 0.34", "O 120 (In2Zn2) 3.66 2.15 3.34 3.13 3.56 0.50", "O 143 (In4) 3.70 2.33 2.05 2.00 2.16 0.47", "Zn 65 (5 O) 3.71 -23.0 -22.4 -22.8 -23.4 0.41", "O 82 (In3, was In4) 3.79 3.58 4.36 4.15 4.57 0.64", "In 2 (6 O) 3.83 -283 -318 -316 -336 0.45", "In 8 (5 O) 3.90 -242 238 237 251 0.56", "O 106 (In4) 3.97 -1.93 -1.73 -1.54 -1.87 0.40"]}, "run_times": ["r²SCAN ground state, with core levels and field gradients, in VASP, 2 runs (174 to 175 atoms): 564 to 782 s each on 16 vCPUs (AMD EPYC, Intel Xeon).", "LAK ground state, with core levels and field gradients, in VASP (175 atoms): 650 s on 16 vCPUs (Intel Xeon).", "HSE06 ground state, with core levels and field gradients, in VASP (175 atoms): 3,518 s on 16 vCPUs (AMD EPYC)."]}